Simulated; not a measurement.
{"formula": "Ac6NpO12", "space_group": "R-3", "property": "Mössbauer parameters", "of": {"nucleus": "237Np"}, "method": {"name": "r²SCAN", "program": "dft", "known_error": "In our tests its isomer shifts missed 6 measured ones by 6 mm/s on average, of a range of 92."}, "notes": ["The parameters are for atoms at rest. They are calculated with harder PAW data than usual. Velocities are for the γ ray of 59.54 keV. They are calculated without the U, on the structure and in the magnetic order that r²SCAN+U gave. The coupling is eQVzz, for the ground level's tabulated quadrupole moment Q of +3886 mb (Stone, IAEA, INDC(NDS)-0833, 2021).", "The isomer shift is against NpAl₂, from the density at the nucleus by a straight line that is fitted to the measured shifts of 6 sites. So few sites, of which only one is in a metal, make the known error itself unsure. The one of Np(VI) was missed by 16 mm/s when it was left out of the fit. We haven't compared this nucleus's calculated couplings with measured ones.", "Spin–orbit coupling is left out, which can move the gradients at and beside Np. In our tests it moved some heavy elements' by next to nothing, and Bi's in Bi₂Se₃ by over half.", "The gradients are those of the magnetic state, whose order, uneven filling of the orbitals or slight distortion can give a site a gradient or an asymmetry that the structure's symmetry forbids.", "The line was fitted to shifts from −57 to +35 mm/s, so one outside that range may be further off.", "The remaining notes are on the crystal's structure and ground state.", "The ground state's moments on neptunium are the spins alone, without the orbital moments that spin–orbit coupling brings. The real moments on neptunium, and their order, may be quite different, or they may vanish.", "With spin–orbit coupling a gap in r²SCAN+U is usually too narrow, so it needn't be nearer the real one than the gap without.", "r²SCAN+U can choose the wrong magnetic order, or give one to a crystal that really has none."], "caution": "The crystal's structure or ground state is in some doubt; see the notes after the results.", "structure": {"cell": {"a": 10.789, "c": 10.318}, "sites": [["Ac", "18f", 0.046, 0.2536, 0.6488], ["Np", "3a", 0, 0, 0], ["O", "18f", 0.0379, 0.2273, 0.4046], ["O", "18f", 0.0408, 0.183, 0.8953]], "relaxed_in": "r²SCAN+U (U = 1 eV on Np)", "starting_structure": "a calculated one from the Alexandria database"}, "values": {"sites": {"Np": {"isomer_shift_mm_per_s": -59, "quadrupole_coupling_mm_per_s": null}}}, "ground_state": {"method": "r²SCAN+U", "program": "dft", "energy_above_hull_meV_per_atom": 0, "magnetic_order": "ferromagnetic", "kind_of_order_is_decided_in_this_method": false}, "notes_on_the_results": {"notes": ["At Np the calculation gives a quadrupole coupling eQVzz of +90.93 mm/s, from Vzz = +46.5 along c and η = 0, with Vzz in 10²¹ V/m².", "No quadrupole coupling is given as a value, since the f shell may be partly filled, and this calculation can't be relied on for which of its orbitals are filled.", "No hyperfine field is given, since at Np it usually comes mostly from the 5f electrons' orbital moment, which needs spin–orbit coupling.", "The remaining notes are on the crystal's structure and ground state.", "The magnetic order is undecided, since the lowest states are too close to rank with confidence. The spins lie 7.1 Å or more apart and hardly couple, so they would be paramagnetic at all but the lowest temperatures.", "The electrons with a U may settle in several states, and this is the lowest that a search found in this cell."]}, "run_times": {"this_property": ["r²SCAN single point (19 atoms, 54 k-points, spin-polarised): 72 s on 4 vCPUs (Intel Xeon).", "r²SCAN single point (19 atoms, 128 k-points, spin-polarised): 17 s on 16 vCPUs (AMD EPYC).", "r²SCAN single point with electric field gradients (19 atoms, 128 k-points, spin-polarised, 800 eV cutoff): 1.7 min on 16 vCPUs (Intel Xeon).", "Together these used 36 vCPU-minutes."]}}